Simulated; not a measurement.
{"formula": "Mg2IrCu", "space_group": "P4/mmm", "property": "Bader charges", "method": {"name": "r²SCAN, with Bader's analysis of the density", "program": "our DFT code", "known_error": "In our tests on over 100 crystals, our DFT code's and VASP's mean charges of an element differed by 0.01 e in the median, and by about 0.3 e at most, in perchlorates, where our DFT code's match a calculation with all the electrons."}, "notes": ["A Bader charge is not an oxidation state: in a salt it's usually smaller, and in an alloy it also counts how the atoms share the space.", "Our own script averages the atoms' charges, and gives any maximum of the density on a bond between two like atoms of a non-metal or metalloid to those atoms.", "Electrons between the atoms, as in an electride, count as an atom's unless the density has a maximum there.", "The values leave out spin–orbit coupling."], "caution": "The crystal's structure or ground state is in some doubt; see the notes after the results.", "values": {"mean_charges_e": {"Mg": 1.59, "Ir": -2.06, "Cu": -1.12}, "mean_basin_volumes_Å3": {"Mg": 5.2, "Ir": 27.4, "Cu": 21.8}}, "structure": {"cell": {"a": 3.175, "c": 5.915}, "sites": [["Mg", "2g", 0, 0, 0.2426], ["Ir", "1c", 0.5, 0.5, 0], ["Cu", "1d", 0.5, 0.5, 0.5]], "relaxed_in": "r²SCAN", "starting_structure": "a calculated one from the Open Quantum Materials Database"}, "ground_state": {"method": "r²SCAN", "program": "our DFT code", "energy_above_hull_meV_per_atom": 55, "magnetic_order": "none"}, "notes_on_the_results": {"notes": ["The remaining notes are on the crystal's structure and ground state.", "Another structure of this formula, one built by analogy in space group Fm-3m, lies 21 meV per atom below the crystal."]}, "run_times": {"this_property": ["Our DFT code, r²SCAN single point with Bader charges (4 atoms, 3,584 k-points): 32 s on 4 vCPUs (Intel Xeon)."]}}